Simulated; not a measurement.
{"formula": "TiCl2", "space_group": "Pc", "property": "band gap", "method": {"name": "HSE06, without phonons or spin–orbit coupling", "program": "dft", "known_error": "In our tests on 44 magnetic insulators of 3d metals, HSE06 missed the measured gap, mostly an edge of absorption, by 0.7 eV on average, and was usually too wide."}, "notes": ["Whether the gap is direct is judged in the zone of the magnetic cell, which is twice as large as the crystal's primitive cell and folds its bands.", "HSE06 can hold up moments and open a false gap in a compound that is really a metal, as many with one d electron or a mixed valence are.", "The remaining notes are on the crystal's structure and ground state.", "r²SCAN+U+rVV10 can choose the wrong magnetic order, or give one to a crystal that really has none.", "With a U, an order of the d orbitals can distort a crystal far more than it really does."], "caution": "The crystal's structure or ground state is in some doubt; see the notes after the results.", "values": {"band_gap_eV": 1.91, "gap_type": "direct", "least_direct_gap_eV": 1.91, "sizes_of_the_largest_moments_within_atomic_spheres_μB": {"Ti": 1.37}}, "structure": {"cell": {"a": 6.56, "b": 3.429, "c": 6.073, "beta": 107.79}, "sites": [["Ti", "2a", 0, 0.2428, 0], ["Cl", "2a", 0.2536, 0.254, 0.4085], ["Cl", "2a", 0.7464, 0.254, 0.2412]], "relaxed_in": "r²SCAN+U+rVV10 (U = 1.4 eV on Ti)", "starting_structure": "a calculated one from the Open Quantum Materials Database"}, "ground_state": {"method": "r²SCAN+U+rVV10", "program": "dft", "energy_above_hull_meV_per_atom": 114, "band_gap_eV": 1.55, "magnetic_order": "antiferromagnetic", "kind_of_order_is_decided_in_this_method": false}, "notes_on_the_results": {"notes": ["The remaining notes are on the crystal's structure and ground state.", "The crystal's structure is within 0.1 Å of space group R3m.", "The crystal's relaxation began in space group R3m with 3 atoms in the primitive cell, and didn't keep that symmetry.", "The crystal lies 114 meV per atom above another structure of this formula, a measured one (COD 9009121) in space group P-3m1.", "The magnetic order is undecided, since the states that were compared may fill their orbitals differently."]}, "run_times": {"this_property": ["HSE06 single point with band energies, 2 runs (12 atoms, 30 k-points, bands at 7 k-points, spin-polarised): 61 to 87 s each on 16 vCPUs (Intel Xeon).", "PBEsol+U single point, 2 runs (12 atoms, 12 k-points, spin-polarised): 10 to 13 s each on 4 vCPUs (Intel Xeon).", "PBEsol+U search for the lowest filling of the orbitals (12 atoms, 12 k-points, spin-polarised, light settings): 72 s on 4 vCPUs (Intel Xeon).", "Together these used 46 vCPU-minutes."]}}